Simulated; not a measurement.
{"formula": "Li2In2SiS6", "space_group": "Cc", "property": "relaxed structure and ground state", "method": {"name": "rVV10", "program": "VASP 6.6.1", "in_general": "The crystal is relaxed with density functional theory in VASP, a plane-wave PAW code, using rVV10, a nonlocal van der Waals functional, with spin. DFT starts from a learned potential's guess (PET-MAD or PET-OMat) where that lies near the starting structure, and from the starting structure too where the guess goes far. A few collinear magnetic orders are tried wherever a moment survives, and the relaxation keeps the starting symmetry unless such an order lowers it. All this is at 0 K, for perfectly ordered crystals, without zero-point energy, spin–orbit coupling or a Hubbard U. VASP gives the energies, forces and stresses, and our own optimiser moves the atoms and the cell, with the stress corrected for the finite cutoff."}, "structure": {"cell": {"a": 12.218, "b": 7.019, "c": 12.225, "beta": 110.52}, "sites": [["Li", "4a", 0, 0.1052, 0], ["Li", "4a", 0.2082, 0.2975, 0.6599], ["In", "4a", 0.023, 0.3964, 0.3101], ["In", "4a", 0.3417, 0.0726, 0.0041], ["Si", "4a", 0.2746, 0.236, 0.2484], ["S", "4a", 0.0177, 0.2487, 0.495], ["S", "4a", 0.1979, 0.267, 0.0629], ["S", "4a", 0.2032, 0.0148, 0.7962], ["S", "4a", 0.2289, 0.482, 0.3267], ["S", "4a", 0.3927, 0.2368, 0.6172], ["S", "4a", 0.4604, 0.2465, 0.3035]], "relaxed_in": "rVV10", "starting_structure": "a measured one from the Crystallography Open Database", "before_relaxation": {"space_group": "Cc", "cell": {"a": 12.074, "b": 7.022, "c": 12.08, "beta": 110.06}, "sites": [["Li", "4a", 0, 0.0979, 0], ["Li", "4a", 0.2106, 0.3069, 0.6538], ["In", "4a", 0.0235, 0.402, 0.3089], ["In", "4a", 0.3443, 0.0703, 0.0039], ["Si", "4a", 0.2761, 0.2326, 0.2491], ["S", "4a", 0.0171, 0.2553, 0.4912], ["S", "4a", 0.2023, 0.2611, 0.0637], ["S", "4a", 0.2066, 0.0141, 0.7994], ["S", "4a", 0.2287, 0.4776, 0.3252], ["S", "4a", 0.397, 0.2287, 0.6183], ["S", "4a", 0.4616, 0.2431, 0.3035]]}}, "values": {"volume_Å3_per_atom": 22.32, "density_g_per_cm3": 3.14, "formation_energy_eV_per_atom": -0.91, "band_gap_eV": 1.85, "least_direct_gap_eV": 1.85, "magnetic_order": "none"}, "measured": ["Measured at an unlisted temperature: a = 12.074 Å, b = 7.022 Å, c = 12.080 Å and β = 110.06° (Yin et al., Inorganic Chemistry, 2012; COD 4329223). The relaxed volume is 2.1% larger. In the measured cell, the relaxed fractional coordinates put every atom within 0.10 Å of its measured place."], "notes_on_the_results": {"notes": ["Relaxed Li₂In₂SiS₆: space group Cc, 22 atoms in the primitive cell, 22.32 Å³ per atom, 3.14 g/cm³", "Neighbours: Li1 and Li2 have 4 S at 2.50 to 2.61 Å [LiS₄, with angles of 87 to 123°]. In1 and In2 have 4 S at 2.51 to 2.57 Å [InS₄, with angles of 93 to 119°]. Si has 4 S (1 at 2.13 and 3 at 2.14 Å) [SiS₄ tetrahedron, angles 104 to 116°]. S1 has 2 Li at 2.50 and 2.51 Å and 2 In at 2.51 and 2.53 Å. S2, S3, S4 and S6 have 1 Si at 2.13 to 2.14 Å, 1 In at 2.52 to 2.57 Å and 1 Li at 2.50 to 2.61 Å. S5 has 2 Li at 2.51 and 2.52 Å and 2 In at 2.52 and 2.53 Å. The shortest Li–Si distance is 3.45 Å, In–Si 3.55 Å, In–In 3.78 Å, Li–In 3.82 Å and Li–Li 3.85 Å.", "DFT ends in this structure both from the starting structure and from a learned potential's guess.", "Formation energy: −0.910 eV per atom, from bcc Li (space group Im-3m), fcc In (space group Fm-3m, not its usual form), Si (space group Fd-3m) and orthorhombic S₈ (space group Fddd).", "Magnetism: no moments survive from a start with parallel spins.", "Band gap (rVV10): 1.85 eV, direct, at Γ."]}, "run_times": {"this_calculation": ["The learned potential PET-MAD, first guess at the structure, which DFT may not use (22 atoms): 13 s on 4 vCPUs (AMD EPYC).", "VASP, rVV10 single point, 3 runs (22 atoms): from 75 s (15 k-points, spin-polarised, light settings) to 2.1 min (50 k-points) on 32 vCPUs (AMD EPYC), summing to 5.0 min.", "The learned potential PET-OMat, finite-difference Hessian to precondition DFT's relaxation, 2 runs (22 atoms): 13 to 14 s each on 4 vCPUs (AMD EPYC).", "VASP, rVV10 relaxation, 2 runs (22 atoms): 3.7 min (9 k-points, 5 steps) and 4.2 min (15 k-points, 4 steps) on 32 vCPUs (AMD EPYC).", "VASP, rVV10 single point with band energies (22 atoms, 24 k-points, bands at 59 k-points): 4.5 min on 32 vCPUs (Intel Xeon).", "Together these used 9.3 vCPU-hours."]}}